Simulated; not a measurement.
{"formula": "CuZn3Ga", "space_group": "Cmcm", "property": "relaxed structure and formation energy", "method": {"name": "r²SCAN", "program": "dft", "known_error": "On alloys and other crystals with few anions or none in our tests, it missed measured formation enthalpies by 0.05 eV per atom and volumes by 1.5% on average. Its competing phases and elements may have used any of our builds. Put on one zero, their energies agreed within 0.13 meV per atom in nine of ten, but about one magnetic run in fifty ended in another state."}, "notes": ["A learned potential took the relaxation's first steps, and DFT finished it. No distortion of lower symmetry was looked for, except any that an order of spins or orbitals brings, so the crystal may be unstable against one.", "The hull is built from a list of measured and predicted phases of these elements, in the same method. Most of those were relaxed by a learned potential and then loosely by DFT, which in a few left the potential's cell as it was.", "In our tests the cohesive energies of 22 transition metals missed by 0.4 eV per atom on average, and a compound carries its elements' errors in proportion.", "The states at the Fermi level are averaged over about 0.1 eV.", "A label such as Zn1 counts that element's sites, in the structure's order.", "The formation energy is relative to fcc Cu, hcp Zn and α-Ga.", "Our list of phases has no other structure of this formula, so none was compared."], "structure": {"cell": {"a": 4.237, "b": 11.612, "c": 5.822}, "sites": [["Cu", "4c", 0, 0.0019, 0.25], ["Zn", "4c", 0, 0.3839, 0.25], ["Zn", "8f", 0, 0.1804, 0.508], ["Ga", "4c", 0, 0.6131, 0.25]], "relaxed_in": "r²SCAN", "before_relaxation": {"source": "a calculated one from the Alexandria database", "space_group": "Cmcm", "cell": {"a": 4.452, "b": 11.811, "c": 5.704}, "sites": [["Cu", "4c", 0, 0.0001, 0.25], ["Zn", "4c", 0, 0.3821, 0.25], ["Zn", "8f", 0, 0.1824, 0.5045], ["Ga", "4c", 0, 0.6086, 0.25]]}}, "values": {"formation_energy_eV_per_atom": -0.021, "energy_above_hull_meV_per_atom": 50, "cohesive_energy_eV_per_atom": 2.25, "band_gap_eV": 0.0, "states_at_fermi_level_per_eV_per_atom": 0.2, "unenhanced_sommerfeld_coefficient_mJ_per_K2_per_mol_of_atoms": 0.48, "density_g_per_cm3": 7.64, "volume_Å3_per_atom": 14.32, "magnetic_order": "none", "dimensions_of_bonding": 3, "is_polar": false, "nearest_neighbours_Å": {"Cu–Ga": 2.48, "Cu–Zn": 2.52}, "neighbours": {"Cu": "2 Ga at 2.48 Å, 6 Zn (2 at 2.52, 2 at 2.54 and 2 at 2.56 Å) and 2 Cu at 2.91 Å", "Zn1": "2 Cu at 2.52 Å, 6 Zn (4 at 2.65 and 2 at 2.80 Å) and 3 Ga (1 at 2.66 and 2 at 2.91 Å)", "Zn2": "2 Cu at 2.54 and 2.56 Å, 7 Zn at 2.65 to 3.00 Å and 3 Ga (2 at 2.71 and 1 at 2.78 Å) [anticuboctahedron]", "Ga": "2 Cu at 2.48 Å and 9 Zn at 2.66 to 2.91 Å"}, "shortest_distances_of_other_pairs_Å": {"Ga–Ga": 3.92}, "lowest_mixture_of_other_formulas": [{"formula": "Cu17Zn35", "space_group": "P1", "share_of_atoms": 0.495, "formation_energy_eV_per_atom": -0.115, "structure_is_from": "the Materials Project"}, {"formula": "CuZn7", "space_group": "P-6m2", "share_of_atoms": 0.305, "formation_energy_eV_per_atom": -0.048, "structure_is_from": "Alexandria"}, {"formula": "Ga", "share_of_atoms": 0.2}], "energy_above_that_mixture_meV_per_atom": 50}, "notes_on_the_results": {"notes": ["No lower state came from starting with parallel spins."]}, "run_times": {"relaxation_and_ground_state": ["The learned potential PET-MAD, first guess at the structure, which DFT may not use (10 atoms): 12 s on 4 vCPUs (Intel Xeon).", "r²SCAN single point, 5 runs (10 atoms): from 8 s (216 k-points, light settings) to 29 s (216 k-points, spin-polarised, light settings) on 4 vCPUs (Intel Xeon), summing to 86 s.", "r²SCAN relaxation, 2 runs (10 atoms): 10 s (672 k-points, 6 steps) and 11 s (300 k-points, 7 steps) on 16 vCPUs.", "r²SCAN single point with band energies (10 atoms, 320 k-points, bands at 261 k-points): 10 s on 16 vCPUs (AMD EPYC).", "Together these used 15 vCPU-minutes."]}}